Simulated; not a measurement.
{"defect": "a vacancy of N", "passivant": "H", "place": "0.7 Å into the GaN from interface 2, the N face, (000-1), of GaN under SiO₂", "stack": "SiO₂ on the polar faces of GaN", "series": ["the passivants of one N vacancy (at N11, a vacancy of N) in a stack of SiO₂ on the polar faces of GaN, by the passivant"], "model": "The clean cell has 266 atoms and is 11.5 × 11.5 Å in the plane. It repeats 12 Å of GaN and 13 Å of amorphous SiO₂, with no vacuum. In the plane the GaN has r²SCAN's lattice constant (a = 3.184 Å). The film is one small, fully bonded network of about 2.3 g/cm³, which stands in for the glass. Interface 1 has 12 Ga–O bonds to the film. Interface 2 has seven N–Si and four N–Ga bonds to the film, with four Ga atoms in the film beside it. Both faces' bonding was chosen by counting electrons, to fill every bond and to offset the crystal's polarisation. The cell has one threefold Ga atom and three threefold O atoms. The cell is one of 48 networks that were annealed by switching bonds under a model of springs, with six H atoms on chosen sorts of site. The learned potential PET-MAD relaxed the lowest, and r²SCAN chose among eight for a low energy, a clean gap, a small field in the channel and a usual density. The cell was aged until 47 anneals and pushes with PET-MAD proposed nothing that r²SCAN put 0.01 eV lower. r²SCAN then relaxed its atoms and its period. A real interface has many local structures, and this is only one.", "method": "Plane-wave PAW DFT in our DFT code, with waves that fade out about a cutoff of 510 eV and end at 561, the one k-point (¼, ¼, ¼) and 0.01 eV of Gaussian smearing. The meta-GGA r²SCAN and the screened hybrid HSE06 each relaxed all the atoms, at a fixed lattice. The learned potential PET-MAD, which knows no charge, relaxed 118 starts of the bare defect and 44 with the passivant, and proposed their forms. Rough neutral single points, and then the relaxed states' orbitals, suggested which charges could be stable with the Fermi level between about -1.1 and 4.8 eV on HSE06's scale below. No charge past ±4 was tried, nor past ±2 in a cell that differs from the clean one only by an O atom or an added H. r²SCAN relaxed the likeliest forms, and any that were built by rule, with the charge +3, +2, +1, 0, −1, −2, −3 or −4 when bare and +4, +3, +2, +1, 0 or −2 with the passivant. In each charge that the bare defect or the passivated one held, it also relaxed any new form among the lowest two that another learned potential found from those forms and 32 or more distortions. For the bare and the passivated defect that search had two rounds, whose starts and forms are counted together, repeats included. The second had more and other distortions, and handed up to twice as many forms to r²SCAN. Since the first binding energies suggested that the two cells had settled differently, each was then also started from the other's stable states, with the passivant taken out or put in as ions. At the last, a form in which the passivant had left the vacancy also counted if its charge lay at either of them. Where the passivant lay over 1.2 Å above or below the vacancy, and the fitted dipole put the charge towards that, the model of the images was centred where that dipole was least, of five points from one to the other. At the last, one or more charges were also relaxed from the next charge's atoms. HSE06 relaxed the lowest of them, and further starts. Each charge's lowest state was then solved again with a free spin and a search for lower electronic states. A charge counts only if it stays at the defect, and its periodic images are removed by this study's own solution of Komsa and Pasquarello's model for layered dielectrics. The single points are only of the charges that HSE06 holds. So small a cell can't show a shallow level. A layer's band edges are calculated apart, in the same functional on a k-mesh, and lined up by the potential at its inner atoms. They are the bulk material's, and lack a thin layer's confinement, though a monolayer's are those of the lone sheet. A crystal's have r²SCAN's shift from spin–orbit coupling, which nothing else has, and a glass's lie in the tails of its bands. No energy has vibrations or temperature.", "known_errors": "Against 10 measured activation energies of H₂'s reaction with dangling bonds and of the H's loss, with zero-point terms, HSE06 was 0.35 eV off on average (16% of their size). That missed our marks, but beat predicting no change between like cases. The others' mean misses were: HISS 0.36 eV (17%), r²SCAN 0.39 eV (18%). At the Si and Ge of a channel, its barriers counted from H₂ in the gas were on average 0.33 eV too low (21%), and its energies to free an H atom 0.48 eV too high (18%). Some of the measured barriers count from H₂ dissolved in the oxide, which could move that first error by 0.1 eV (6%) either way. Those are all in Si, SiGe, SiC or SiO₂, and no other material's, passivant's or step's energy was checked. r²SCAN's anharmonic X–H stretches were on average 2.6% from 12 measured ones, some of them on free surfaces. That failed our check, as it did no better between like cases than predicting no change. Against 10 measured levels of dangling bonds at Si and SiC under SiO₂, HSE06 was 0.58 eV off on average (28% of the gap). That failed our check, as it did no better between like cases than predicting no change. On Si its +1/0 levels were on average 0.31 eV too low (28%), and its 0/−1 levels 0.13 eV too high (12%). On SiC those of a C adatom over a second-layer C, which may not be the measured centre, were 2.01 eV too high (62%). On the hollow site, which was tried afterwards, its +1/0 level was 0.43 eV too low (13%), and its 0/−1 level 0.92 eV too high (28%). Against 46 measured levels of main-group defects in bulk crystals, placed in the middle of such stacks' channels, HSE06 gave a value for 43, and was 0.13 eV off on average (7% of the gap). That missed our marks, but beat predicting no change between like cases. Against 24 measured levels of transition metals placed likewise, HSE06 was 0.18 eV off on average (13% of the gap). That passed our check. Against 9 measured levels in insulators, which are less surely assigned, HSE06 gave a value for 7, and was 0.54 eV off on average (8% of the insulator's calculated gap), mostly too low. That missed our marks, but beat predicting no change between like cases. Against 36 measured valence offsets at insulators, HSE06 was 0.73 eV off on average (36% of their size), mostly too low. That missed our marks, but beat predicting no change between like cases. HSE06's isotropic hyperfine couplings were a median of 22% from 9 measured ones. That missed our marks, but beat predicting no change between like cases. This stack's HSE06 barrier for holes from GaN into amorphous SiO₂, at its (0001) face, is 1.16 eV (53%) under the median of 4 laboratories' measurements, which span 1.4 eV. This stack's HSE06 barrier for holes from GaN into amorphous SiO₂, at its (000-1) face, is 1.60 eV (60%) under the median of 2 laboratories' measurements, which span 1.1 eV. This stack's HSE06 barrier for electrons from GaN into amorphous SiO₂, at its (0001) face, is 0.31 eV (11%) over one laboratory's measurement. This stack's HSE06 barrier for electrons from GaN into amorphous SiO₂, at its (000-1) face, is 1.10 eV (52%) over one laboratory's measurement. A 4×4 k-mesh moved r²SCAN's formation energies of seven defects by up to 0.03 eV (about 1%) in a stack on Si that is 12 Å wide, and a Si vacancy's by 0.18 eV (about 5%) in one of 11 Å. The search for forms had one round unless the method says two, and it can miss a lower one, above all in a glass. After one round, a harder search put some charge over 0.1 eV lower in r²SCAN in 18 of 70 random defects, by 0.55 eV on average (19% of those formation energies) and up to 1.3. After two, a third round did so in 8 of 50 others, by 0.47 eV on average (23% of those formation energies) and up to 1.0. A state with fewer than two unpaired electrons had our DFT code's light search for lower electronic states, and its standard one lowered none of 180 such states. In 139 defects, VASP's r²SCAN levels on the same structures differed by 0.02 eV on average (0.8% of the first layer's HSE06 gap). In 73 cases drawn at random, a wider search from another seed found a passivated form over 0.1 eV lower in r²SCAN for 21, by up to 3.44 eV (74% of its binding energy). In 69 cases, VASP's r²SCAN binding energy on the same structures differed by 0.03 eV on average (0.5%).", "notes": ["In HSE06's charge +4 the passivant has left the vacancy's neighbours, and bonds only to O249. The stack's own O160 lies within 1.2 Å of the vacant site, so that charge's energies and levels aren't those of an open vacancy.", "In HSE06's charge +3 the passivant has left the vacancy's neighbours, and bonds only to O249. The stack's own O160 lies within 1.2 Å of the vacant site, so that charge's energies and levels aren't those of an open vacancy.", "In HSE06's charge +2 the passivant has left the vacancy's neighbours, and bonds only to O170. The stack's own O160 lies within 1.2 Å of the vacant site, so that charge's energies and levels aren't those of an open vacancy.", "In HSE06's charge +1 the passivant has left the vacancy's neighbours, and bonds only to N39. That charge's energies and levels are those of the open vacancy with the passivant beside it.", "In HSE06's charge 0 the passivant has left the vacancy's neighbours, and bonds only to N39. That charge's energies and levels are those of the open vacancy with the passivant beside it.", "The lone interstitial: In HSE06's charge +1 it brings the new bonds N8–Ga53 and N68–H267. In HSE06's charge −1 it brings the new bonds Ga48–H267, Ga55–H267 and Ga58–H267.", "At a level outside the gap of GaN, one of the two charges would in time give its carrier to those bands. It stays at the defect here, since this thin cell's gap is wider or its own atoms hold it.", "Bare: In HSE06's charge +3, +2 and +1 a neighbouring O has moved into the vacant site and left its own, which makes another defect. So a level between such a charge and another joins two different defects.", "Bare: In HSE06 these atoms have left their sites in the clean stack, by up to 1.9 Å: in charge +3, O255; in charge −1, Ga157. The energies and levels of such a charge include that rearrangement.", "Bare: In charge 0 the atoms ended in different forms in HSE06 and r²SCAN, so part of their difference is one of structure.", "With the passivant: In HSE06 these atoms have left their sites in the clean stack, by up to 2.8 Å: in charge +4, O160 and O255; in charge +3 and +2, O160; in charge +1 and 0, Ga157 and O160. The energies and levels of such a charge include that rearrangement.", "With the passivant: In charge +4 it lies 3.0 Å into the amorphous SiO₂ from interface 2, the N face, (000-1), of GaN under SiO₂.", "With the passivant: In charge +3 it lies 2.8 Å into the amorphous SiO₂ from interface 2, the N face, (000-1), of GaN under SiO₂.", "With the passivant: In charge +2 it lies 2.5 Å into the amorphous SiO₂ from interface 2, the N face, (000-1), of GaN under SiO₂.", "With the passivant: In charge +1 it lies 2.5 Å into the GaN from interface 2, the N face, (000-1), of GaN under SiO₂.", "With the passivant: In charge 0 it lies 2.5 Å into the GaN from interface 2, the N face, (000-1), of GaN under SiO₂."], "conventions": "Edges, levels and orbitals count from each functional's own valence edge of GaN, where that layer comes nearest to the bare defect, though a lone interstitial inside that layer counts from the edge at its own place. A built-in field makes that edge vary with depth, which moves any energy that changes the charge. A binding energy is what it takes to remove the passivant, and a reaction energy is negative where passivation gives energy off. An energy at an edge or at mid-gap has the Fermi level there in GaN, and each defect in its lowest held charge. Atoms keep their numbers in the clean stack, added ones follow those, and z runs across the layers. Each near atom is at its periodic image nearest the defect, so a bond may cross the cell's edge. An IAO charge is an atom's charge in our DFT code's intrinsic atomic orbitals.", "band_edges_eV": {"HSE06": {"GaN": {"valence": 0.0, "conduction": 3.21}, "amorphous SiO₂": {"valence": -1.06, "conduction": 6.41}}, "HISS": {"GaN": {"valence": 0.0, "conduction": 4.06}, "amorphous SiO₂": {"valence": -1.29, "conduction": 7.25}}, "TASK": {"GaN": {"valence": 0.0, "conduction": 3.11}, "amorphous SiO₂": {"valence": -0.89, "conduction": 7.61}}, "r²SCAN": {"GaN": {"valence": 0.0, "conduction": 2.36}, "amorphous SiO₂": {"valence": -0.76, "conduction": 5.6}}, "G₀W₀ from HSE06, in the bulk crystal, on HSE06's scale, with no like correction to the defect's levels": {"known_error": "G₀W₀'s edges aren't shown to be better than the hybrids'. It has no vertex terms or vibrations, its gap of Si is 1.41 eV, or 26% over the 1.12 measured at room temperature, and a start from r²SCAN made seven crystals' gaps 6 to 15% narrower.", "GaN": {"valence": -0.8, "conduction": 3.11}}}, "binding_energy_eV": {"against a free H atom": {"with both in charge +3": {"HISS": 1.27, "r²SCAN": 1.36}, "with both in charge +2": {"HSE06": 4.0, "HISS": 4.09, "r²SCAN": 3.93}, "with both in charge +1": {"HSE06": 0.9, "HISS": 0.85, "r²SCAN": 1.03}, "with both in charge 0": {"HSE06": 3.66, "HISS": 3.69, "r²SCAN": 3.67}, "at the valence edge": {"HSE06": 3.02, "HISS": 3.32, "r²SCAN": 2.46}, "at mid-gap": {"HSE06": 2.7, "HISS": 2.58, "r²SCAN": 2.55}}, "against interstitial H, as found at one place 4.8 Å into the GaN": {"at the valence edge, where HSE06 gives that the charge +1": {"HSE06": 0.06, "r²SCAN": 0.03}, "at the conduction edge, where HSE06 gives that the charge −1": {"HSE06": 2.0}}}, "reaction_energy_at_mid-gap_eV": {"exchanging atoms with H₂ molecules": {"HSE06": -0.43, "HISS": -0.31, "r²SCAN": -0.22}}, "effect on the gap of GaN": {"bare, it has a deep level in the gap; with the passivant, it has a deep level in the gap, but in charge +4, +2 and 0 the passivant has left the vacancy": ["HSE06", "HISS", "TASK", "r²SCAN"]}, "lowest_held_charges_as_the_Fermi_level_rises_through_that_gap": {"bare": {"HSE06": ["+3", "+1"], "HISS": ["+3", "+1", "−1"], "TASK": ["+3", "+1", "−1"], "r²SCAN": ["+3", "+1"]}, "passivated": {"HSE06": ["+4", "+2", "0"], "HISS": ["+4", "+2", "0"], "TASK": ["+4", "+2", "0"], "r²SCAN": ["+4", "+2", "0"]}}, "charge_transition_levels_eV": {"bare": {"+3/+2, which are never the lowest together in HSE06": {"HSE06": 2.23, "HISS": 2.6, "TASK": 2.0, "r²SCAN": 1.6}, "+3/+1": {"HSE06": 1.27, "HISS": 1.56, "TASK": 0.99, "r²SCAN": 0.7}, "+2/+1, which are never the lowest together in HSE06": {"HSE06": 0.3, "HISS": 0.51, "TASK": -0.02, "r²SCAN": -0.19}, "+1/0, which are never the lowest together in HSE06": {"HSE06": 4.38, "HISS": 4.85, "TASK": 4.03, "r²SCAN": 3.72}, "+1/−1": {"HSE06": 3.48, "HISS": 3.93, "TASK": 2.59, "r²SCAN": 2.86}, "0/−1, which are never the lowest together in HSE06": {"HSE06": 2.59, "HISS": 3.0, "TASK": 1.16, "r²SCAN": 2.0}}, "passivated": {"+4/+2": {"HSE06": 0.62, "HISS": 0.92, "TASK": 0.35, "r²SCAN": 0.07}, "+3/+2, which are never the lowest together in HSE06": {"HSE06": -0.47, "HISS": -0.22, "TASK": -0.82, "r²SCAN": -0.97}, "+2/+1, which are never the lowest together in HSE06": {"HSE06": 3.4, "HISS": 3.75, "TASK": 2.08, "r²SCAN": 2.7}, "+2/0": {"HSE06": 2.51, "HISS": 2.88, "TASK": 1.61, "r²SCAN": 1.89}, "+1/0, which are never the lowest together in HSE06": {"HSE06": 1.61, "HISS": 2.01, "TASK": 1.14, "r²SCAN": 1.07}}}, "agreement_of_the_functionals": {"spread_of_the_binding_energy_at_mid-gap": "0.15 eV, or 6% of HSE06's binding energy", "all_give_the_reaction_with_the_elements_one_sign": true}, "bare_at_mid-gap_in_HSE06": [{"charge": "+1", "net_spin_moment_mu_B": 0, "atoms": [{"atom": "Si206", "bonds_angstrom": {"O246": 1.621, "O251": 1.651, "O160": 1.813, "Ga157": 2.494}, "bond_angles_degrees": [98.0, 99.5, 101.0, 106.2, 112.7, 133.0], "iao_charge": 1.31}, {"atom": "Ga24", "bonds_angstrom": {"N12": 1.89, "N39": 1.938, "N6": 1.964, "O160": 2.064}, "bond_angles_degrees": [103.0, 104.5, 106.6, 110.9, 112.8, 117.7], "iao_charge": 0.87, "iao_charge_in_the_clean_stack": 0.84}, {"atom": "Ga27", "bonds_angstrom": {"N42": 1.909, "N14": 1.909, "N13": 1.967, "O160": 2.069}, "bond_angles_degrees": [101.6, 105.2, 108.3, 110.4, 113.3, 117.4], "iao_charge": 0.91, "iao_charge_in_the_clean_stack": 0.86}, {"atom": "Ga23", "bonds_angstrom": {"N8": 1.892, "N38": 1.913, "N5": 1.915, "O160": 2.096}, "bond_angles_degrees": [104.0, 104.8, 110.8, 111.3, 111.9, 113.4], "iao_charge": 0.9, "iao_charge_in_the_clean_stack": 0.85}, {"atom": "Ga157", "bonds_angstrom": {"O158": 1.798, "O159": 1.838, "N12": 2.149, "Si206": 2.494}, "bond_angles_degrees": [94.6, 95.5, 96.8, 112.5, 118.3, 133.4], "iao_charge": 0.79, "iao_charge_in_the_clean_stack": 1.11}, {"atom": "O160", "bonds_angstrom": {"Si206": 1.813, "Ga24": 2.064, "Ga27": 2.069, "Ga23": 2.096}, "bond_angles_degrees": [101.8, 108.5, 110.0, 111.3, 111.7, 113.4], "iao_charge": -0.74, "iao_charge_in_the_clean_stack": -0.87}], "distances_across_the_defect_angstrom": {"Si206–Ga24": 3.01, "Si206–Ga23": 3.21, "Si206–Ga27": 3.25, "Ga27–Ga23": 3.38, "Ga24–Ga27": 3.42, "Ga24–Ga23": 3.43}, "new_bonds_angstrom": {"Ga23–O160": 2.1, "Ga24–O160": 2.06, "Ga27–O160": 2.07, "Ga157–Si206": 2.49}, "broken_bonds_angstrom": {"Ga157–O160": 3.32}, "largest_move_of_a_host_atom_angstrom": {"within 5 Å": 2.75, "beyond": 0.23}, "included_correction_for_periodic_images_eV": 0.14}], "passivated_in_HSE06": [{"charge": "+4", "net_spin_moment_mu_B": 0, "atoms": [{"atom": "H267", "bonds_angstrom": {"O249": 0.969}, "iao_charge": 0.44}, {"atom": "Ga157", "bonds_angstrom": {"O158": 1.753, "O159": 1.816, "N12": 1.93, "O255": 2.118}, "bond_angles_degrees": [76.6, 98.2, 106.5, 109.0, 114.3, 136.1], "iao_charge": 1.12, "iao_charge_in_the_clean_stack": 1.11}, {"atom": "O160", "bonds_angstrom": {"Si206": 1.692, "Ga27": 2.014, "Ga23": 2.168, "Ga24": 2.217}, "bond_angles_degrees": [107.4, 107.6, 107.6, 108.5, 112.2, 113.6], "iao_charge": -0.76, "iao_charge_in_the_clean_stack": -0.87}, {"atom": "Si192", "bonds_angstrom": {"O253": 1.588, "O251": 1.617, "O172": 1.698, "N13": 1.789}, "bond_angles_degrees": [96.5, 106.2, 109.8, 112.4, 113.5, 116.6], "iao_charge_in_the_clean_stack": 1.73}, {"atom": "O255", "bonds_angstrom": {"Si206": 1.638, "Si208": 1.811, "Ga157": 2.118}, "bond_angles_degrees": [84.5, 123.5, 136.9], "iao_charge": -0.82, "iao_charge_in_the_clean_stack": -0.91}], "new_bonds_angstrom": {"Ga23–O160": 2.17, "Ga24–O160": 2.22, "Ga27–O160": 2.01, "Ga157–O255": 2.12, "O172–Si192": 1.7, "Si206–O255": 1.64, "O249–H267": 0.97}, "broken_bonds_angstrom": {"Ga157–O160": 3.83, "Si192–O255": 3.56}, "largest_move_of_a_host_atom_angstrom": {"within 5 Å": 2.73, "beyond": 0.75}, "included_correction_for_periodic_images_eV": 2.27}, {"charge": "+3", "net_spin_moment_mu_B": 1, "atoms": [{"atom": "H267", "bonds_angstrom": {"O249": 0.978}, "iao_charge": 0.43}, {"atom": "Ga157", "bonds_angstrom": {"O158": 1.778, "O159": 1.826, "N12": 1.987}, "bond_angles_degrees": [99.2, 100.8, 132.2], "iao_charge": 0.85, "iao_charge_in_the_clean_stack": 1.11}, {"atom": "O160", "bonds_angstrom": {"Si206": 1.742, "Ga27": 2.018, "Ga24": 2.133, "Ga23": 2.157}, "bond_angles_degrees": [106.2, 106.9, 107.9, 109.2, 112.5, 114.2], "iao_charge": -0.75, "iao_charge_in_the_clean_stack": -0.87}, {"atom": "Si192", "bonds_angstrom": {"O253": 1.592, "O251": 1.632, "O172": 1.706, "N13": 1.801}, "bond_angles_degrees": [90.8, 106.8, 108.0, 111.9, 114.6, 122.0], "iao_charge": 1.71, "iao_charge_in_the_clean_stack": 1.73}, {"atom": "O255", "bonds_angstrom": {"Si208": 1.66, "Si206": 1.664}, "bond_angles_degrees": [140.8], "iao_charge": -0.86, "iao_charge_in_the_clean_stack": -0.91}], "new_bonds_angstrom": {"Ga23–O160": 2.16, "Ga24–O160": 2.13, "Ga27–O160": 2.02, "O172–Si192": 1.71, "Si206–O255": 1.66, "O249–H267": 0.98}, "broken_bonds_angstrom": {"Ga157–O160": 3.54, "Si192–O255": 2.68}, "largest_move_of_a_host_atom_angstrom": {"within 5 Å": 2.71, "beyond": 0.74}, "hirshfeld_spins": {"Ga157": 0.3, "Si206": 0.22, "O255": 0.1, "N12": 0.08}, "hyperfine_couplings_MHz": [{"atom": "Ga157", "isotope": "Ga-69", "isotropic": 1169.4, "principal_values": [1094.4, 1098.5, 1315.2]}, {"atom": "Si206", "isotope": "Si-29", "isotropic": -165.6, "principal_values": [-196.4, -150.8, -149.4]}, {"atom": "O255", "isotope": "O-17", "isotropic": -65.6, "principal_values": [-100.0, -48.7, -48.1]}, {"atom": "O246", "isotope": "O-17", "isotropic": -78.5, "principal_values": [-92.5, -71.9, -71.0]}], "localised_orbitals": [{"eV": -0.27, "spin": "up", "filling": 1.0, "share_on_the_near_atoms": 0.62, "largest_shares": {"Ga157": 0.27, "Si206": 0.19, "O255": 0.11, "N12": 0.09}}], "included_correction_for_periodic_images_eV": 1.28}, {"charge": "+2", "net_spin_moment_mu_B": 0, "atoms": [{"atom": "H267", "bonds_angstrom": {"O170": 0.981}, "iao_charge": 0.44}, {"atom": "Ga157", "bonds_angstrom": {"O158": 1.814, "O159": 1.838, "N12": 2.141, "Si206": 2.499}, "bond_angles_degrees": [93.3, 95.3, 97.0, 111.1, 118.7, 134.8], "iao_charge": 0.8, "iao_charge_in_the_clean_stack": 1.11}, {"atom": "O160", "bonds_angstrom": {"Si206": 1.801, "Ga23": 2.08, "Ga24": 2.082, "Ga27": 2.086}, "bond_angles_degrees": [102.9, 108.2, 110.7, 110.9, 111.4, 112.7], "iao_charge": -0.74, "iao_charge_in_the_clean_stack": -0.87}], "new_bonds_angstrom": {"Ga23–O160": 2.08, "Ga24–O160": 2.08, "Ga27–O160": 2.09, "O170–H267": 0.98}, "broken_bonds_angstrom": {"Ga157–O160": 3.32}, "largest_move_of_a_host_atom_angstrom": {"within 5 Å": 0.24, "beyond": 2.73}, "included_correction_for_periodic_images_eV": 0.59, "near_atoms_angstrom": {"N39": [-0.16, -0.22, 0.74], "Ga24": [-0.27, -0.12, -1.19], "Ga57": [0.3, 1.56, 1.48], "Ga56": [1.17, -1.48, 1.45], "N12": [0.32, 1.54, -1.88], "Ga51": [-1.92, -0.72, 1.46], "O160": [1.18, -1.48, -1.82], "N6": [-1.94, -0.67], "N34": [2.06, 2.07, 0.83], "Ga19": [2.04, 2.06, -1.12], "N32": [-1.01, 2.83, 0.83], "Ga17": [-0.99, 2.82, -1.13], "N42": [2.94, -0.99, 0.78], "N37": [-3.23, 0.54, 0.78], "Ga27": [3.07, -0.94, -1.11], "Ga22": [-3.24, 0.58, -1.16], "N36": [-2.35, -2.48, 0.73], "Ga23": [0.74, -3.39, -1.12], "Si206": [1.06, -1.39, -3.61], "Ga157": [0.83, 1.08, -3.91], "O159": [2.47, 1.91, -3.87], "O158": [0.2, 2.16, -5.23], "O170": [0.18, -4.62, -4.37], "H267": [-0.19, -5.26, -5.02]}}, {"charge": "+1", "net_spin_moment_mu_B": 1, "atoms": [{"atom": "H267", "bonds_angstrom": {"N39": 1.022}, "iao_charge": 0.29}, {"atom": "N12", "bonds_angstrom": {"Ga24": 1.823, "Ga19": 1.872, "Ga17": 1.878}, "bond_angles_degrees": [110.6, 121.9, 126.0], "iao_charge": -0.9, "iao_charge_in_the_clean_stack": -0.86}, {"atom": "Ga157", "bonds_angstrom": {"O158": 1.768, "O159": 1.812, "O160": 1.822, "O217": 2.079}, "bond_angles_degrees": [104.4, 107.0, 107.4, 108.5, 109.7, 119.2], "iao_charge": 1.23, "iao_charge_in_the_clean_stack": 1.11}, {"atom": "Ga24", "bonds_angstrom": {"N12": 1.823, "N6": 2.074, "Si206": 2.443}, "bond_angles_degrees": [106.3, 109.8, 143.4], "iao_charge": 0.43, "iao_charge_in_the_clean_stack": 0.84}, {"atom": "N39", "bonds_angstrom": {"H267": 1.022, "Ga56": 1.93, "Ga51": 1.932, "Ga57": 1.954}, "bond_angles_degrees": [96.4, 109.6, 109.7, 112.8, 113.4, 113.6], "iao_charge": -0.83, "iao_charge_in_the_clean_stack": -0.85}, {"atom": "Ga136", "bonds_angstrom": {"N129": 1.873, "N122": 1.892, "N121": 1.902}, "bond_angles_degrees": [113.7, 117.4, 119.2], "iao_charge": 0.98, "iao_charge_in_the_clean_stack": 0.96}, {"atom": "O153", "bonds_angstrom": {"Si185": 1.627, "Ga150": 1.832}, "bond_angles_degrees": [115.9], "iao_charge": -0.86, "iao_charge_in_the_clean_stack": -0.81}, {"atom": "Ga149", "bonds_angstrom": {"N123": 1.869, "N133": 1.892, "N135": 1.893}, "bond_angles_degrees": [113.8, 117.8, 118.0], "iao_charge": 0.99, "iao_charge_in_the_clean_stack": 0.98}], "new_bonds_angstrom": {"Ga24–Si206": 2.44, "N39–H267": 1.02, "Ga157–O217": 2.08}, "broken_bonds_angstrom": {"N12–Ga157": 4.42, "Ga24–N39": 3.5, "Ga136–O153": 2.98, "Ga149–O152": 3.19}, "largest_move_of_a_host_atom_angstrom": {"within 5 Å": 1.26, "beyond": 1.98}, "hirshfeld_spins": {"Ga27": 0.23, "Ga23": 0.2, "Ga24": 0.07, "Si206": 0.05}, "hyperfine_couplings_MHz": [{"atom": "Ga27", "isotope": "Ga-69", "isotropic": 725.2, "principal_values": [668.8, 671.3, 835.6]}, {"atom": "Ga23", "isotope": "Ga-69", "isotropic": 434.6, "principal_values": [387.0, 387.9, 528.8]}, {"atom": "Ga24", "isotope": "Ga-69", "isotropic": 148.6, "principal_values": [119.3, 135.1, 191.5]}, {"atom": "Si206", "isotope": "Si-29", "isotropic": -69.3, "principal_values": [-79.8, -64.3, -63.9]}], "localised_orbitals": [{"eV": -0.12, "spin": "down", "filling": 1.0, "share_on_the_near_atoms": 0.57, "largest_shares": {"N12": 0.28, "Ga24": 0.11, "Si206": 0.06}}, {"eV": 0.88, "spin": "up", "filling": 1.0, "share_on_the_near_atoms": 0.43, "largest_shares": {"Ga27": 0.19, "Ga23": 0.16, "Ga24": 0.08, "N12": 0.06}}, {"spin": "down", "filling": 0.0, "share_on_the_near_atoms": 0.43, "largest_shares": {"Ga27": 0.22, "Ga23": 0.19, "Ga24": 0.09, "N42": 0.05}}], "included_correction_for_periodic_images_eV": 0.1}, {"charge": "0", "net_spin_moment_mu_B": 0, "atoms": [{"atom": "H267", "bonds_angstrom": {"N39": 1.024}, "iao_charge": 0.29}, {"atom": "N12", "bonds_angstrom": {"Ga24": 1.83, "Ga19": 1.871, "Ga17": 1.873}, "bond_angles_degrees": [110.8, 120.3, 126.4], "iao_charge": -0.91, "iao_charge_in_the_clean_stack": -0.86}, {"atom": "Ga157", "bonds_angstrom": {"O158": 1.771, "O159": 1.806, "O160": 1.815, "O217": 2.123}, "bond_angles_degrees": [104.4, 105.6, 106.4, 107.1, 112.0, 120.7], "iao_charge": 1.22, "iao_charge_in_the_clean_stack": 1.11}, {"atom": "Ga24", "bonds_angstrom": {"N12": 1.83, "N6": 2.105, "Si206": 2.419}, "bond_angles_degrees": [106.1, 107.8, 145.9], "iao_charge": 0.43, "iao_charge_in_the_clean_stack": 0.84}, {"atom": "N39", "bonds_angstrom": {"H267": 1.024, "Ga51": 1.927, "Ga56": 1.937, "Ga57": 1.947}, "bond_angles_degrees": [96.4, 109.0, 109.2, 113.1, 113.7, 113.8], "iao_charge": -0.83, "iao_charge_in_the_clean_stack": -0.85}, {"atom": "Ga136", "bonds_angstrom": {"N129": 1.872, "N122": 1.889, "N121": 1.901}, "bond_angles_degrees": [113.9, 117.7, 119.3], "iao_charge": 0.97, "iao_charge_in_the_clean_stack": 0.96}, {"atom": "O153", "bonds_angstrom": {"Si185": 1.626, "Ga150": 1.833}, "bond_angles_degrees": [116.1], "iao_charge": -0.86, "iao_charge_in_the_clean_stack": -0.81}, {"atom": "Ga149", "bonds_angstrom": {"N123": 1.868, "N133": 1.891, "N135": 1.891}, "bond_angles_degrees": [114.1, 118.1, 118.2], "iao_charge": 0.98, "iao_charge_in_the_clean_stack": 0.98}], "new_bonds_angstrom": {"Ga23–Ga27": 2.74, "Ga24–Si206": 2.42, "N39–H267": 1.02, "Ga157–O217": 2.12}, "broken_bonds_angstrom": {"N12–Ga157": 4.41, "Ga24–N39": 3.56, "Ga136–O153": 3.0, "Ga149–O152": 3.21}, "largest_move_of_a_host_atom_angstrom": {"within 5 Å": 1.3, "beyond": 1.95}, "localised_orbitals": [{"eV": 1.16, "spin": "both", "filling": 1.0, "share_on_the_near_atoms": 0.43, "largest_shares": {"Ga27": 0.16, "Ga23": 0.15, "N12": 0.08, "Ga24": 0.08}}], "included_correction_for_periodic_images_eV": 0.0}], "hydrogen's_vibrations_in_r²SCAN": {"charge": "+2", "stretches_with_only_that_bond's_atoms_moving_per_cm": [{"bond": "O170–H267", "length_angstrom": 0.986, "with_H": {"harmonic": 3363, "anharmonic_fundamental": 3091}, "with_D": {"harmonic": 2448, "anharmonic_fundamental": 2306}}], "harmonic_modes_of_its_H_with_all_other_atoms_held_per_cm": [690, 1135, 3262], "their_zero_point_energy_eV": {"H": 0.315, "D": 0.223}}, "higher_forms_with_the_passivant": {"charge +4": {"r²SCAN": [{"eV_higher": 0.03, "net_spin_moment_mu_B": 0, "new_bonds_angstrom": {"Ga23–O160": 2.12, "Ga24–O160": 2.24, "Ga27–O160": 2.02, "O170–H267": 0.99, "Si206–O255": 1.64}, "broken_bonds_angstrom": {"Ga157–O160": 3.77, "Si192–O255": 3.52}}, {"eV_higher": 2.65, "net_spin_moment_mu_B": 0, "new_bonds_angstrom": {"Ga23–O160": 2.23, "Ga157–O255": 2.07, "O160–H267": 0.98, "O172–Si192": 1.7, "Si206–O255": 1.62}, "broken_bonds_angstrom": {"Ga157–O160": 4.0, "Si192–O255": 3.6}}]}, "charge +2": {"HSE06": [{"eV_higher": 0.53, "net_spin_moment_mu_B": 0, "new_bonds_angstrom": {"Ga23–O160": 2.11, "Ga24–O160": 2.06, "Ga27–O160": 2.11, "Ga157–Si206": 2.52, "O249–H267": 0.97}, "broken_bonds_angstrom": {"Ga157–O160": 3.3}}], "r²SCAN": [{"eV_higher": 0.42, "net_spin_moment_mu_B": 0, "new_bonds_angstrom": {"Ga23–O160": 2.1, "Ga24–O160": 2.09, "Ga27–O160": 2.06, "Ga157–Si206": 2.47, "O172–Si192": 1.9, "O240–H267": 1.38, "O255–H267": 1.05}, "broken_bonds_angstrom": {"Ga157–O160": 3.31}}, {"eV_higher": 0.54, "net_spin_moment_mu_B": 0, "new_bonds_angstrom": {"Ga23–O160": 2.11, "Ga24–O160": 2.07, "Ga27–O160": 2.11, "Ga157–Si206": 2.51, "O249–H267": 0.98}, "broken_bonds_angstrom": {"Ga157–O160": 3.29}}, {"eV_higher": 1.82, "net_spin_moment_mu_B": 0, "new_bonds_angstrom": {"Ga24–Si206": 2.45, "N39–H267": 1.02, "Ga157–O217": 2.04}, "broken_bonds_angstrom": {"N12–Ga157": 4.42, "Ga24–N39": 3.51, "Ga136–O153": 2.94, "Ga149–O152": 3.16}}, {"net_spin_moment_mu_B": 0, "new_bonds_angstrom": {"N8–H267": 1.01, "Ga23–Si206": 2.44, "Ga24–O160": 2.07}, "broken_bonds_angstrom": {"N8–Ga169": 3.16}}, {"eV_higher": 2.31, "net_spin_moment_mu_B": 0, "new_bonds_angstrom": {"Ga23–H267": 1.73, "Ga24–O160": 2.17, "Si206–H267": 1.63}}, {"eV_higher": 2.46, "net_spin_moment_mu_B": 0, "new_bonds_angstrom": {"Ga23–H267": 1.84, "Ga27–H267": 1.93}}, {"net_spin_moment_mu_B": 0, "new_bonds_angstrom": {"Ga23–O160": 2.08, "Ga24–O160": 2.11, "Ga27–O160": 2.06, "Ga157–Si206": 2.67, "O160–H267": 0.98}, "broken_bonds_angstrom": {"Ga157–O160": 3.72, "O160–Si206": 2.91}}, {"eV_higher": 3.12, "net_spin_moment_mu_B": 2, "new_bonds_angstrom": {"Ga157–O217": 2.08}, "broken_bonds_angstrom": {"N12–Ga157": 4.42, "Ga136–O153": 2.79}}]}, "charge +1": {"HSE06": [{"eV_higher": 0.75, "net_spin_moment_mu_B": 1, "new_bonds_angstrom": {"Ga23–H267": 1.79, "Ga24–O160": 2.1, "Ga27–H267": 1.82}}], "r²SCAN": [{"eV_higher": 0.65, "net_spin_moment_mu_B": 1, "new_bonds_angstrom": {"Ga157–O217": 2.12, "Si206–H267": 1.49}, "broken_bonds_angstrom": {"N12–Ga157": 4.44, "Ga136–O153": 2.82}}, {"eV_higher": 0.81, "net_spin_moment_mu_B": 1, "new_bonds_angstrom": {"N8–H267": 1.01, "Ga23–Si206": 2.45, "Ga24–O160": 2.14}, "broken_bonds_angstrom": {"N8–Ga169": 3.14}}, {"eV_higher": 0.97, "net_spin_moment_mu_B": 1, "new_bonds_angstrom": {"Ga23–H267": 1.7, "Si206–H267": 1.57}}, {"eV_higher": 1.08, "net_spin_moment_mu_B": 1, "new_bonds_angstrom": {"Ga24–O160": 2.15, "Ga27–H267": 1.65}}, {"eV_higher": 1.41, "net_spin_moment_mu_B": 1, "new_bonds_angstrom": {"Ga23–H267": 1.78, "Ga27–H267": 1.77}}, {"eV_higher": 2.31, "net_spin_moment_mu_B": 1, "new_bonds_angstrom": {"Ga23–O160": 2.08, "Ga24–O160": 2.02, "Ga27–O160": 2.1, "Ga157–O246": 1.8, "Si206–Si209": 2.37}, "broken_bonds_angstrom": {"Ga157–O160": 3.61, "Si209–O246": 3.56}}, {"eV_higher": 2.46, "net_spin_moment_mu_B": 1, "new_bonds_angstrom": {"Ga24–Si206": 2.56, "O251–H267": 1.0}}]}, "charge 0": {"HSE06": [{"eV_higher": 0.33, "net_spin_moment_mu_B": 0, "new_bonds_angstrom": {"Ga157–O217": 2.21, "Si206–H267": 1.48}, "broken_bonds_angstrom": {"N12–Ga157": 4.26, "Ga136–O153": 2.9}}], "r²SCAN": [{"eV_higher": 0.07, "net_spin_moment_mu_B": 0, "new_bonds_angstrom": {"N12–H267": 1.02, "Ga23–Ga27": 2.78, "Ga24–Si206": 2.45, "Ga157–O217": 2.11}, "broken_bonds_angstrom": {"N12–Ga157": 4.1, "Ga24–N39": 3.09, "Ga136–O153": 2.99, "Ga149–O152": 3.22}}, {"eV_higher": 0.28, "net_spin_moment_mu_B": 0, "new_bonds_angstrom": {"Ga157–O217": 2.19, "Si206–H267": 1.48}, "broken_bonds_angstrom": {"N12–Ga157": 4.26, "Ga136–O153": 2.86}}, {"eV_higher": 0.59, "net_spin_moment_mu_B": 0, "new_bonds_angstrom": {"Ga23–O160": 2.28, "Ga23–H267": 1.68, "Ga24–O160": 1.93, "Ga27–O160": 2.13, "Ga157–Si206": 2.45}, "broken_bonds_angstrom": {"Ga157–O160": 3.12}}, {"eV_higher": 0.86, "net_spin_moment_mu_B": 0, "new_bonds_angstrom": {"Ga23–H267": 1.77, "Ga24–Si206": 2.44, "Ga27–H267": 1.76, "Ga157–O217": 2.11}, "broken_bonds_angstrom": {"N12–Ga157": 4.24, "Ga24–N39": 3.39, "Ga136–O153": 2.99, "Ga149–O152": 3.22}}, {"eV_higher": 0.96, "net_spin_moment_mu_B": 0, "new_bonds_angstrom": {"Ga23–Si206": 2.42, "Ga24–O160": 2.17, "Ga24–H267": 1.78, "Ga27–H267": 1.6}}, {"eV_higher": 1.02, "net_spin_moment_mu_B": 0, "new_bonds_angstrom": {"Ga23–Ga27": 2.7, "Ga24–Si206": 2.44, "Ga157–O217": 2.11, "O170–H267": 0.98}, "broken_bonds_angstrom": {"N12–Ga157": 4.22, "Ga24–N39": 3.34, "Ga136–O153": 2.97, "Ga149–O152": 3.24}}, {"eV_higher": 1.23, "net_spin_moment_mu_B": 0, "new_bonds_angstrom": {"Ga23–H267": 1.7, "Ga24–Ga27": 2.69, "Si206–H267": 1.51}}, {"eV_higher": 1.45, "net_spin_moment_mu_B": 0, "new_bonds_angstrom": {"Ga23–H267": 1.7, "Ga27–H267": 1.69}}, {"eV_higher": 1.48, "net_spin_moment_mu_B": 0, "new_bonds_angstrom": {"Ga23–Si206": 2.42, "Ga24–O160": 2.3, "O172–H267": 0.97}}, {"eV_higher": 1.56, "net_spin_moment_mu_B": 0, "new_bonds_angstrom": {"Ga23–Si206": 2.44, "Ga24–Ga27": 2.67, "O160–H267": 1.03}}, {"eV_higher": 1.79, "net_spin_moment_mu_B": 0, "new_bonds_angstrom": {"Ga23–Si206": 2.41, "Ga24–Ga27": 2.68, "O246–H267": 1.05}}, {"eV_higher": 1.87, "net_spin_moment_mu_B": 0, "new_bonds_angstrom": {"Ga23–Si206": 2.44, "Ga24–Ga27": 2.67, "O160–H267": 1.01}}, {"eV_higher": 2.09, "net_spin_moment_mu_B": 0, "new_bonds_angstrom": {"Ga23–H267": 1.74, "Ga24–O160": 1.98, "Ga27–H267": 1.77}}]}}, "charges_tried_and_not_held_with_the_passivant": {"r²SCAN": {"−2": "an electron lay in the stack's own empty states, wholly or in part"}}, "binding_energy_in_a_second_code_eV": {"about": "r²SCAN single points on the same structures, against a free H atom, with both cells in charge 0 and no correction for their images.", "VASP 6.6.1": 3.67, "our DFT code": 3.67}, "run_times": ["r²SCAN relaxation in our DFT code, 75 runs (265 to 267 atoms): 59 to 1,877 s each on 16 vCPUs (AMD EPYC, AMD EPYC 9755, Intel Xeon, Intel Xeon 6975P-C).", "search of the defect's forms with the learned potential PET-MAD, 6 runs (265 to 267 atoms): 188 to 942 s each on 16 vCPUs (AMD EPYC, Intel Xeon).", "r²SCAN single point with a search for lower states in our DFT code, 10 runs (265 to 267 atoms): 203 to 994 s each on 16 vCPUs (AMD EPYC, Intel Xeon, Intel Xeon Platinum 8259CL).", "r²SCAN rough single points on the proposed forms in our DFT code, 21 runs (265 to 267 atoms): 93 to 269 s each on 16 vCPUs (AMD EPYC, AMD EPYC 9755, Intel Xeon, Intel Xeon 6975P-C).", "relaxations with a learned potential, and not DFT, 23 runs (265 to 267 atoms): 4 to 18 s each on one shared H100.", "HSE06 relaxation in our DFT code, 5 runs (265 to 266 atoms): 324 to 752 s each on 16 vCPUs (AMD EPYC, Intel Xeon).", "HSE06 single point with a search for lower states in our DFT code, 3 runs (266 to 267 atoms): 37 to 42 s each on one H200.", "HSE06 relaxation in our DFT code, 6 runs (265 atoms): 528 to 897 s each on 32 vCPUs (AMD EPYC, Intel Xeon).", "HSE06 single point with a search for lower states in our DFT code, 5 runs (265 atoms): 803 to 1,096 s each on 32 vCPUs (AMD EPYC, Intel Xeon).", "r²SCAN relaxation in our DFT code, 60 runs (265 to 266 atoms): 11 to 35 s each on one H100.", "r²SCAN single point with a search for lower states in our DFT code, 11 runs (265 to 266 atoms): 13 to 18 s each on one H100.", "HSE06 relaxation in our DFT code, 15 runs (265 to 267 atoms): 17 to 81 s each on one H100.", "HSE06 single point with a search for lower states in our DFT code, 10 runs (265 to 267 atoms): 40 to 52 s each on one H100.", "HISS single point with a search for lower states in our DFT code, 10 runs (265 to 266 atoms): 53 to 74 s each on one H100.", "HISS single point with a search for lower states in our DFT code (266 atoms): 93 s on one H200.", "TASK single point with a search for lower states in our DFT code, 10 runs (265 to 266 atoms): 13 to 20 s each on one H100.", "TASK single point with a search for lower states in our DFT code (266 atoms): 142 s on 16 vCPUs (AMD EPYC).", "r²SCAN displacements of hydrogen in our DFT code (266 atoms): 1,097 s on 16 vCPUs (AMD EPYC 9755).", "HSE06 relaxation in our DFT code, 4 runs (267 atoms): 19 to 29 s each on one H200."]}